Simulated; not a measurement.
{"formula": "Li3(TeO3)(OH)", "space_group": "P2_1/m", "property": "electronic permittivity and Born charges", "method": {"name": "HSE06 perturbation theory, with the ions held, on the structure from r²SCAN+rVV10", "program": "dft", "known_error": "In our tests of HSE06 on 19 crystals without moments, the electronic permittivity was typically 2% from the measured one, and at worst 35% too low, but no tested crystal was molecular or hydrogen-bonded."}, "notes": ["The indices and the reflectance, at normal incidence, hold well below the gap and above the vibrations, and the polarisability is by Clausius and Mossotti's relation. A single permittivity is a mean over directions, and the single index and the reflectance follow from the mean electronic permittivity. The principal indices are listed lowest first, and the birefringence is their spread.", "Tensors have x along a and y in the plane of a and b, and a Born tensor is that of the atom at its site's listed position, with a row for each direction of the field. An element's sites are numbered in the structure's order.", "The structure's stability wasn't tested in HSE06.", "The values leave out spin–orbit coupling.", "The remaining notes are on the crystal's structure and ground state.", "The gap in r²SCAN+rVV10 is typically 20 to 30% too narrow, by our tests."], "structure": {"cell": {"a": 5.388, "b": 6.299, "c": 6.55, "beta": 113.53}, "sites": [["Li", "2e", 0.2195, 0.25, 0.1508], ["Li", "4f", 0.2468, 0.5165, 0.8433], ["H", "2e", 0.0411, 0.25, 0.458], ["Te", "2e", 0.6728, 0.25, 0.6744], ["O", "2e", 0.0505, 0.25, 0.8144], ["O", "2e", 0.9806, 0.25, 0.2984], ["O", "4f", 0.4032, 0.5257, 0.1735]], "relaxed_in": "r²SCAN+rVV10", "starting_structure": "a measured one from the Crystallography Open Database"}, "values": {"electronic_permittivity": 2.82, "refractive_index": 1.68, "principal_refractive_indices": [1.634, 1.697, 1.704], "birefringence": 0.07, "reflectance_below_the_gap": 0.064, "electronic_polarisability_Å3_per_formula_unit": 9.18, "electronic_permittivity_tensor": [[2.88, 0, 0.01], [0, 2.9, 0], [0.01, 0, 2.67]], "born_charges_e": [{"site": "Li1", "mean": 1.08, "tensor": [[0.82, 0, 0.19], [0, 1.25, 0], [0.04, 0, 1.16]]}, {"site": "Li2", "mean": 1.07, "tensor": [[1.17, 0.16, -0.06], [-0.11, 0.96, 0.12], [-0.02, 0, 1.07]]}, {"site": "H", "mean": 0.37, "tensor": [[0.54, 0, -0.13], [0, 0.33, 0], [-0.07, 0, 0.23]]}, {"site": "Te", "mean": 2.62, "tensor": [[2.81, 0, 0.06], [0, 3.02, 0], [0.03, 0, 2.03]]}, {"site": "O1", "mean": -1.56, "tensor": [[-2.11, 0, -0.59], [0, -1.17, 0], [-0.2, 0, -1.41]]}, {"site": "O2", "mean": -1.44, "tensor": [[-1.6, 0, 0.01], [0, -1.45, 0], [0.03, 0, -1.25]]}, {"site": "O3", "mean": -1.6, "tensor": [[-1.4, 0.33, 0.3], [0.48, -1.95, -0.64], [0.11, -0.13, -1.45]]}]}, "ground_state": {"method": "r²SCAN+rVV10", "program": "dft", "energy_above_hull_meV_per_atom": 0, "magnetic_order": "none"}, "notes_on_the_results": {"notes": ["Light that passes straight through the layers has indices of 1.697 and 1.704, which differ by 0.007."]}, "run_times": {"this_property": ["HSE06 single point (18 atoms, 16 k-points): 10 s on 16 vCPUs (AMD EPYC).", "HSE06 DFPT permittivity and Born charges with their ground state (18 atoms, 16 k-points, further k-points of its own for the field's response): 37 s on 16 vCPUs (AMD EPYC).", "Together these used 13 vCPU-minutes."]}}